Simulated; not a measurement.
{"material": "amorphous La₃₁Ge₂₇Ti₂₇Ta₁₅ oxide", "family": "optical oxide films and glasses", "design": {"base": "Ti", "second": "Ge", "second_percent": 27, "third": "Ta", "third_percent": 15, "fourth": "La", "fourth_percent": 31}, "nominal_atomic_percent": {"Ge": 9.25, "La": 10.62, "O": 65.75, "Ta": 5.14, "Ti": 9.25}, "method": "One cell of this glass, which learned potentials quenched from the melt and DFT then relaxed. One cell's values scatter about the glass's. Springs kept the hot anions from pairing. So fast a quench leaves more disorder than a real glass has, and the composition may really crystallise or unmix. VASP then calculated the cells in r²SCAN+rVV10 at one k-point, without spin. A cell counts as relaxed if no force is over 0.15 eV/Å. A learned potential proposes how the ions follow a strain or a field, and directions in which it slides are pinned. That can leave one cell's modulus a fifth too high. The moduli are Voigt's averages, an upper bound. Neighbours are counted within 1.32 times the cation's usual distance to its three nearest anions, and their means are over the cations. The mean bond length averages each kind of bond's median. The formation energy is from the elements' crystals and molecules, whose runs had their own cutoff and k-meshes, with no correction. The electrons' responses are plain r²SCAN's. The spectrum is of independent electrons on a finer mesh, with the empty bands raised by HSE06's shift. Tauc's line is fitted where α is 30,000 to 200,000 per cm, and no gap is given where it ends well below the cells' lowest transitions. The index is at 633 nm, from ε∞ in a finite field, with that spectrum's dispersion.", "check_against_measurements": {"summary": "Against measurements on dense films and bulk glasses of oxides and oxynitrides, this method's mean error, and its root-mean-square error in a change, were: density 1% low and 5% (45 cases); Young's modulus 18% low and 21% (29 cases); index 1% high and 3% (34 cases); dielectric constant κ 3% low and 37% (76 cases); Tauc gap 13% low and 23% (31 cases, and 1 with no value). Over amorphous materials of all sorts, they were 1% high and 2% for 50 bond lengths, and 1% high and 13% for 53 coordination numbers. No formation energy or thermal conductivity was compared.", "properties": {"density": {"bar": "met", "least_change_taken_as_resolved": "12%"}, "Young's modulus": {"bar": "missed, with an error in a change of 21% (23% among films), against a bar of 11% and 64% for predicting no change", "least_change_taken_as_resolved": "26%"}, "refractive index": {"bar": "missed, with an error in a change of 4.1% among films, against a bar of 3.5% and 19% for predicting no change", "least_change_taken_as_resolved": "7%"}, "dielectric constant κ": {"bar": "missed, with an error in a change of 37% (45% among films), against a bar of 15% and 90% for predicting no change", "least_change_taken_as_resolved": "57%"}, "Tauc gap": {"bar": "missed, with an error in a change of 23%, against a bar of 9% and 39% for predicting no change", "least_change_taken_as_resolved": "26%"}, "mean bond length": {"bar": "missed, with an error in a change of 2.7% among films, against a bar of 2% and 22% for predicting no change", "least_change_taken_as_resolved": "4%"}, "mean coordination number": {"bar": "missed, with an error in a change of 13% (15% among films), against a bar of 10% and 69% for predicting no change", "least_change_taken_as_resolved": "17%"}}}, "known_limit": "In the comparison with measurements, five of nine films with much La or Zr had a calculated κ of 1.6 to 1.8 times the measured one, though two of LaLuO₃ had a third too little. So a rise in κ that comes from adding either may not be real.", "atoms_in_the_cell": {"Ge": 9, "La": 10, "O": 66, "Ta": 6, "Ti": 9}, "density_g_per_cm3": 5.436, "youngs_modulus_gpa": 83.848, "mean_coordination": 5.824, "mean_bond_length_angstrom": 2.138, "formation_energy_ev_per_atom": -2.996, "static_dielectric_constant": 16.441, "refractive_index": 2.011, "tauc_gap_ev": 4.457, "bulk_modulus_gpa": 70.525, "shear_modulus_gpa": 32.203, "electronic_dielectric_constant": 3.902, "hse06_gap_between_levels_at_gamma_ev": 4.308, "failures": [], "structure_from_the_learned_potential": {"cubic_cell_side_angstrom": 11.255, "positions_angstrom": {"Ge": [[10.793, 2.099, 4.575], [2.789, 3.964, 4.729], [6.211, 1.721, 6.516], [6.239, 7.61, 8.675], [8.184, 3.463, 4.972], [9.632, 8.88, 0.582], [8.606, 7.522, 5.984], [4.487, 0.057, 8.159], [0.816, 6.404, 8.202]], "La": [[9.825, 1.333, 1.154], [2.197, 0.266, 5.915], [4.985, 2.064, 3.329], [10.994, 6.304, 2.878], [4.013, 5.118, 1.116], [5.621, 5.494, 5.535], [2.665, 1.078, 10.971], [3.775, 3.695, 8.366], [5.602, 9.527, 4.916], [8.068, 10.69, 9.447]], "O": [[6.2, 6.017, 1.669], [10.886, 8.187, 1.498], [9.894, 1.199, 9.689], [5.487, 3.284, 6.636], [8.712, 4.947, 9.202], [7.724, 1.556, 10.735], [5.17, 4.526, 10.356], [6.878, 3.925, 3.904], [4.385, 7.564, 5.953], [4.541, 8.124, 8.835], [9.588, 3.018, 7.943], [0.162, 7.992, 7.784], [5.769, 9.334, 11.13], [5.345, 0.772, 5.356], [2.109, 8.702, 9.677], [3.976, 10.696, 9.669], [6.709, 6.935, 10.253], [0.643, 11.059, 8.103], [6.882, 3.21, 9.095], [7.658, 10.406, 5.05], [7.828, 1.937, 5.803], [4.629, 2.003, 10.02], [8.754, 6.772, 7.539], [0.551, 5.715, 9.801], [1.343, 4.33, 3.763], [7.052, 7.497, 5.264], [5.638, 3.39, 1.441], [9.895, 3.602, 4.588], [0.237, 1.724, 6.135], [8.055, 4.751, 6.147], [3.374, 10.072, 0.763], [1.062, 7.699, 4.312], [6.063, 5.953, 8.002], [11.226, 10.289, 5.169], [2.875, 2.195, 4.63], [10.038, 7.046, 5.051], [3.092, 2.574, 1.808], [1.981, 9.047, 6.381], [2.521, 6.553, 7.89], [5.595, 0.847, 1.014], [9.594, 0.868, 4.191], [9.231, 0.285, 7.409], [0.795, 2.28, 0.628], [8.205, 7.902, 0.875], [10.062, 9.038, 10.03], [11.162, 5.286, 7.205], [4.136, 7.368, 0.322], [4.153, 4.528, 3.718], [4.172, 10.07, 6.938], [2.61, 3.834, 10.499], [0.786, 10.824, 10.834], [5.951, 8.853, 2.399], [6.186, 0.641, 7.973], [8.326, 2.673, 2.119], [0.833, 2.65, 9.077], [7.556, 4.142, 11.244], [0.404, 1.825, 3.089], [1.073, 4.741, 1.222], [7.07, 9.0, 8.135], [3.363, 1.337, 7.686], [4.445, 10.886, 3.218], [9.476, 9.05, 6.31], [3.124, 4.596, 6.285], [8.95, 5.368, 2.395], [8.968, 10.502, 0.631], [10.088, 3.504, 10.909]], "Ta": [[5.073, 10.348, 1.503], [6.095, 2.585, 11.011], [9.277, 10.91, 5.665], [0.722, 4.007, 10.657], [0.544, 9.706, 9.434], [0.216, 8.475, 5.712]], "Ti": [[3.849, 8.797, 10.544], [9.363, 5.024, 7.499], [1.464, 3.105, 2.213], [6.439, 7.648, 0.921], [10.839, 1.599, 8.195], [7.623, 4.336, 1.963], [6.81, 5.076, 9.676], [3.368, 8.137, 7.248], [8.767, 2.989, 9.71]]}}, "structure_relaxed_by_dft": {"cubic_cell_side_angstrom": 11.213, "positions_angstrom": {"Ge": [[10.777, 2.088, 4.541], [2.774, 3.972, 4.72], [6.217, 1.714, 6.501], [6.215, 7.574, 8.616], [8.179, 3.445, 4.926], [9.598, 8.821, 0.583], [8.578, 7.515, 5.99], [4.466, 0.065, 8.129], [0.797, 6.393, 8.165]], "La": [[9.789, 1.297, 1.178], [2.211, 0.267, 5.865], [4.973, 2.054, 3.32], [10.955, 6.257, 2.902], [3.972, 5.097, 1.108], [5.614, 5.472, 5.494], [2.63, 1.077, 10.918], [3.779, 3.721, 8.337], [5.589, 9.484, 4.886], [8.026, 10.642, 9.424]], "O": [[6.17, 5.994, 1.687], [10.858, 8.131, 1.497], [9.853, 1.188, 9.664], [5.489, 3.28, 6.596], [8.686, 4.931, 9.18], [7.704, 1.548, 10.714], [5.169, 4.49, 10.324], [6.833, 3.891, 3.894], [4.364, 7.53, 5.902], [4.513, 8.075, 8.804], [9.561, 3.015, 7.913], [0.144, 7.986, 7.754], [5.75, 9.322, 11.084], [5.346, 0.756, 5.344], [2.077, 8.635, 9.684], [3.93, 10.638, 9.627], [6.685, 6.916, 10.207], [0.653, 11.018, 8.076], [6.864, 3.187, 9.06], [7.647, 10.365, 4.964], [7.845, 1.916, 5.786], [4.602, 1.985, 9.968], [8.713, 6.747, 7.544], [0.5, 5.7, 9.758], [1.311, 4.296, 3.772], [7.031, 7.471, 5.244], [5.619, 3.393, 1.447], [9.892, 3.603, 4.544], [0.236, 1.713, 6.116], [8.042, 4.736, 6.106], [3.343, 10.024, 0.767], [1.074, 7.682, 4.271], [6.025, 5.908, 7.96], [11.181, 10.28, 5.12], [2.885, 2.2, 4.631], [10.009, 7.028, 5.05], [3.092, 2.545, 1.78], [1.97, 9.023, 6.359], [2.506, 6.545, 7.867], [5.57, 0.859, 1.01], [9.558, 0.884, 4.117], [9.196, 0.281, 7.395], [0.783, 2.277, 0.631], [8.166, 7.852, 0.887], [10.0, 8.979, 9.988], [11.127, 5.263, 7.15], [4.152, 7.343, 0.328], [4.118, 4.533, 3.676], [4.16, 10.024, 6.911], [2.605, 3.849, 10.453], [0.748, 10.767, 10.815], [5.916, 8.819, 2.395], [6.175, 0.637, 7.963], [8.293, 2.67, 2.123], [0.826, 2.634, 9.066], [7.533, 4.124, 11.208], [0.469, 1.762, 3.087], [1.079, 4.726, 1.226], [7.027, 8.974, 8.064], [3.351, 1.352, 7.648], [4.401, 10.851, 3.212], [9.445, 9.048, 6.289], [3.129, 4.624, 6.262], [8.886, 5.369, 2.441], [8.922, 10.444, 0.649], [10.039, 3.496, 10.886]], "Ta": [[5.045, 10.314, 1.497], [6.062, 2.569, 10.975], [9.241, 10.907, 5.624], [0.705, 3.995, 10.611], [0.521, 9.653, 9.398], [0.215, 8.461, 5.675]], "Ti": [[3.813, 8.764, 10.501], [9.331, 4.992, 7.468], [1.467, 3.08, 2.208], [6.399, 7.614, 0.924], [10.803, 1.574, 8.164], [7.578, 4.331, 1.963], [6.812, 5.068, 9.649], [3.362, 8.113, 7.204], [8.74, 2.968, 9.678]]}}, "run_times": ["melt and quench on the learned potential PET-MAD-S 1.6 (with VASP's single points, to correct its pressure), 6 runs (99 to 100 atoms): 6,212 to 7,509 s each on 4 vCPUs (AMD EPYC, Intel Xeon).", "r²SCAN+rVV10 relaxation in VASP, 6 runs (99 to 100 atoms): 1,158 to 5,233 s each on 16 vCPUs (AMD EPYC, Intel Xeon).", "r²SCAN response to a field in VASP, 4 runs (99 to 100 atoms): 2,349 to 5,029 s each on 16 vCPUs (AMD EPYC, Intel Xeon).", "r²SCAN+rVV10 force constants in VASP, 4 runs (99 to 100 atoms): 1,525 to 3,228 s each on 16 vCPUs (AMD EPYC).", "r²SCAN+rVV10 elastic constants in VASP, 6 runs (99 to 100 atoms): 2,865 to 4,797 s each on 16 vCPUs (AMD EPYC, Intel Xeon).", "HSE06 levels in VASP, 4 runs (99 to 100 atoms): 313 to 552 s each on 16 vCPUs (AMD EPYC, Intel Xeon).", "r²SCAN optical spectrum in VASP, 4 runs (99 to 100 atoms): 1,183 to 2,074 s each on 16 vCPUs (AMD EPYC, Intel Xeon)."]}